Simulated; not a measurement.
{"formula": "SrPdSb", "space_group": "P6_3/mmc", "property": "relaxed structure and formation energy", "method": {"name": "r²SCAN+rVV10", "program": "dft"}, "notes": ["A learned potential took the relaxation's first steps, and DFT finished it. No distortion of lower symmetry was looked for, except any that an order of spins or orbitals brings, so the crystal may be unstable against one.", "The values with spin–orbit coupling rest on a further run, with no atom moved. All the others leave it out.", "The hull is built from a list of measured and predicted phases of these elements, in the same method. Most of those were relaxed by a learned potential and then loosely by DFT, which in a few left the potential's cell as it was.", "In our tests the cohesive energies of 22 transition metals missed by 0.4 eV per atom on average, and a compound carries its elements' errors in proportion.", "The states at the Fermi level are averaged over about 0.1 eV.", "The formation energy is relative to fcc Sr (ferromagnetic in r²SCAN+rVV10, unlike the real metal; the moments lower that metal by about 8 meV per Sr atom), fcc Pd (ferromagnetic in r²SCAN+rVV10, unlike the real metal; the moments lower that metal by about 10 meV per Pd atom) and rhombohedral Sb."], "caution": "Some of these results are doubtful; see the notes after them.", "values": {"formation_energy_eV_per_atom": -0.996, "energy_above_hull_meV_per_atom": 0, "cohesive_energy_eV_per_atom": 4.06, "band_gap_eV": 0.0, "states_at_fermi_level_per_eV_per_atom": 0.77, "unenhanced_sommerfeld_coefficient_mJ_per_K2_per_mol_of_atoms": 1.82, "density_g_per_cm3": 6.49, "volume_Å3_per_atom": 26.95, "magnetic_order": "none", "formation_energy_with_spin_orbit_eV_per_atom": -0.992, "band_gap_with_spin_orbit_eV": 0.0, "states_at_fermi_level_with_spin_orbit_per_eV_per_atom": 0.79, "dimensions_of_bonding": 3, "is_polar": false, "nearest_neighbours_Å": {"Pd–Sb": 2.61, "Sr–Pd": 3.47}, "neighbours": {"Sr": "6 Pd at 3.47 Å and 6 Sb at 3.47 Å", "Pd": "3 Sb at 2.61 Å and 6 Sr at 3.47 Å", "Sb": "3 Pd at 2.61 Å and 6 Sr at 3.47 Å"}, "lowest_mixture_of_other_formulas": [{"formula": "Sr3Pd4Sb4", "space_group": "Immm", "share_of_atoms": 0.524, "formation_energy_eV_per_atom": -0.922, "structure_is_from": "Alexandria"}, {"formula": "Sr3PdSb2", "space_group": "Pnma", "share_of_atoms": 0.286, "formation_energy_eV_per_atom": -1.148, "structure_is_from": "Alexandria"}, {"formula": "SrPd2Sb", "space_group": "Pna2_1", "share_of_atoms": 0.191, "formation_energy_eV_per_atom": -0.847, "structure_is_by_analogy": true}], "energy_above_that_mixture_meV_per_atom": -24}, "structure": {"cell": {"a": 4.516, "c": 9.156}, "sites": [["Sr", "2a", 0, 0, 0], ["Pd", "2c", "1/3", "2/3", 0.25], ["Sb", "2d", "1/3", "2/3", 0.75]], "relaxed_in": "r²SCAN+rVV10", "before_relaxation": {"source": "a calculated one from the Alexandria database", "space_group": "P6_3/mmc", "cell": {"a": 4.548, "c": 9.368}, "sites": [["Sr", "2a", 0, 0, 0], ["Pd", "2c", "1/3", "2/3", 0.25], ["Sb", "2d", "1/3", "2/3", 0.75]]}}, "notes_on_the_results": {"notes": ["Another structure of this formula, one built by analogy with a form of SrPtSb, in space group P-6m2, lies 3 meV per atom below the crystal, which counts as a tie, and has nearly the same volume.", "The relaxed crystal is itself among the listed phases, one built by analogy with a form of SrPdAs.", "No lower state came from starting with parallel or opposed spins. The relaxation ended with a net 0.11 μB in its cell of 6 atoms, which counts as only a trace, so the final run had no spin."], "on_the_method": {"known_error": "On compounds with a large volume per atom in our tests, it missed measured formation enthalpies by 0.06 eV per atom and volumes by 1.7% on average. Its competing phases and elements may have used any of our builds. Put on one zero, their energies agreed within 0.13 meV per atom in nine of ten, but about one magnetic run in fifty ended in another state."}}, "run_times": {"relaxation_and_ground_state": ["The learned potential PET-MAD, first guess at the structure, which DFT may not use (6 atoms): 12 s on 4 vCPUs (AMD EPYC).", "r²SCAN+rVV10 single point, 7 runs (6 atoms): from 7 s (256 k-points, light settings) to 14 s (256 k-points, spin-polarised, light settings) on 4 vCPUs (AMD EPYC), summing to 69 s.", "r²SCAN+rVV10 single point, 3 runs (12 atoms, 128 k-points, spin-polarised, light settings): 8 to 9 s each on 16 vCPUs, summing to 25 s.", "r²SCAN+rVV10 relaxation, 3 runs (6 atoms, 5 steps): from 8 s (726 k-points) to 10 s (256 k-points, spin-polarised) on 16 vCPUs, summing to 28 s.", "r²SCAN+rVV10 single point with band energies (6 atoms, 405 k-points, bands at 128 k-points): 8 s on 16 vCPUs (AMD EPYC).", "r²SCAN+rVV10 single point with density of states (6 atoms, 196 k-points, 1,568-point k-mesh for the density of states): 10 s on 4 vCPUs (AMD EPYC).", "r²SCAN+rVV10+SOC single point with density of states (6 atoms, 196 k-points, 1,568-point k-mesh for the density of states): 12 s on 16 vCPUs (AMD EPYC).", "Together these used 26 vCPU-minutes."]}}